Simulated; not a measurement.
{"formula": "Ca2Rh2Zn", "space_group": "C2/c", "property": "relaxed structure and formation energy", "method": {"name": "r²SCAN", "program": "dft", "known_error": "On alloys and other crystals with few anions or none in our tests, it missed measured formation enthalpies by 0.05 eV per atom and volumes by 1.5% on average. Its competing phases and elements may have used any of our builds. Put on one zero, their energies agreed within 0.13 meV per atom in nine of ten, but about one magnetic run in fifty ended in another state."}, "notes": ["A learned potential took the relaxation's first steps, and DFT finished it. No distortion of lower symmetry was looked for, except any that an order of spins or orbitals brings, so the crystal may be unstable against one.", "The hull is built from a list of measured and predicted phases of these elements, in the same method. Most of those were relaxed by a learned potential and then loosely by DFT, which in a few left the potential's cell as it was.", "In our tests the cohesive energies of 22 transition metals missed by 0.4 eV per atom on average, and a compound carries its elements' errors in proportion.", "The states at the Fermi level are averaged over about 0.1 eV.", "The formation energy is relative to fcc Ca, fcc Rh and hcp Zn."], "structure": {"cell": {"a": 9.777, "b": 5.556, "c": 7.692, "beta": 103.45}, "sites": [["Ca", "8f", 0.1478, 0.1407, 0.1467], ["Rh", "8f", 0.133, 0.3573, 0.5076], ["Zn", "4e", 0, 0.6131, 0.25]], "relaxed_in": "r²SCAN", "before_relaxation": {"source": "a calculated one, made by putting other elements into a structure from the Materials Project or the Crystallography Open Database and relaxing it with the learned potential PET-OMat", "space_group": "C2/c", "cell": {"a": 9.85, "b": 5.63, "c": 7.8, "beta": 103.44}, "sites": [["Ca", "8f", 0.148, 0.1406, 0.1472], ["Rh", "8f", 0.1341, 0.3582, 0.5076], ["Zn", "4e", 0, 0.6145, 0.25]]}}, "values": {"formation_energy_eV_per_atom": -0.464, "energy_above_hull_meV_per_atom": 26, "cohesive_energy_eV_per_atom": 3.77, "band_gap_eV": 0.0, "states_at_fermi_level_per_eV_per_atom": 0.49, "unenhanced_sommerfeld_coefficient_mJ_per_K2_per_mol_of_atoms": 1.16, "density_g_per_cm3": 5.74, "volume_Å3_per_atom": 20.32, "magnetic_order": "none", "dimensions_of_bonding": 3, "is_polar": false, "nearest_neighbours_Å": {"Rh–Zn": 2.51, "Ca–Rh": 2.96}, "neighbours": {"Ca": "6 Rh at 2.96 to 3.11 Å, 4 Zn (1 at 3.18, 2 at 3.35 and 1 at 3.44 Å) and 5 Ca at 3.56 to 3.61 Å", "Rh": "2 Zn at 2.51 and 2.54 Å, 2 Rh at 2.61 and 3.02 Å and 6 Ca at 2.96 to 3.11 Å", "Zn": "4 Rh (2 at 2.51 and 2 at 2.54 Å) and 8 Ca (2 at 3.18, 4 at 3.35 and 2 at 3.44 Å) [distorted icosahedron]"}, "lowest_mixture_of_other_formulas": [{"formula": "Ca3Rh3Zn", "space_group": "Cmcm", "share_of_atoms": 0.7, "formation_energy_eV_per_atom": -0.464, "structure_is_from": "Alexandria"}, {"formula": "CaRhZn", "space_group": "Imma", "share_of_atoms": 0.3, "formation_energy_eV_per_atom": -0.511, "structure_is_from": "Alexandria"}], "energy_above_that_mixture_meV_per_atom": 14}, "notes_on_the_results": {"notes": ["The crystal lies 26 meV per atom above another structure of this formula, one from OQMD in space group Immm. That structure has a formation energy of −0.490 eV per atom and 20.1 Å³ per atom, and is listed with 5 atoms in its primitive cell. On its own mesh of k-points, that structure's gap is zero in r²SCAN.", "No lower state came from starting with parallel or opposed spins. The first, coarse run had moments, which died in the relaxation."]}, "run_times": {"relaxation_and_ground_state": ["r²SCAN single point, 10 runs: from 15 s (10 atoms, 48 k-points, spin-polarised) to 74 s (20 atoms, 96 k-points, spin-polarised, light settings) on 4 vCPUs, summing to 7.8 min.", "r²SCAN single point (10 atoms, 192 k-points, spin-polarised, light settings): 10 s on 16 vCPUs (AMD EPYC).", "r²SCAN relaxation, 2 runs (10 atoms, 200 k-points, spin-polarised, 5 steps): 15 to 29 s each on 16 vCPUs (Intel Xeon).", "r²SCAN single point with band energies (10 atoms, 200 k-points, bands at 320 k-points): 56 s on 4 vCPUs (Intel Xeon 6975P-C).", "Together these used 49 vCPU-minutes."]}}